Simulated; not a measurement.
{"formula": "ScCo2B4", "space_group": "Immm", "property": "optical response and colour of a metal", "method": {"name": "r²SCAN", "program": "dft", "known_error": "In our tests on 21 metals, its reflectance near 633 nm missed the measured one by 4 percentage points in the median, but by 19 to 28 in copper, TiN and AuAl₂, and in an earlier test by 38 in VN."}, "notes": ["The spectrum is that of independent particles, without local fields or spin–orbit coupling. The free electrons' damping isn't calculated, but taken as 0.1 eV. The transitions between bands are smeared by 0.1 eV, and their lifetimes, which would smooth peaks and dips, are left out.", "A reflectance is a flat surface's at normal incidence, and the colour is that of its mirror reflection in daylight. They and ε are means over polarisations. The film is free-standing and has that mean ε, and the sunlight is AM1.5G. The sphere is far smaller than the wavelength, and a value for a range is a mean over photon energy.", "These are the figures of the magnetic order that is given, and can change much with that order. The plasma energy and colour can be far off if the moments are false. Its magnetic order, with its orbitals, has less symmetry than the structure, and so adds to any difference between polarisations. Domains, or warmth, would average that part out.", "The lowest plasmon is taken as the first energy at which ε₁ rises through zero with an ε₂ under 2, or under 5 if that zero is sharp. The strongest peak of energy loss can lie far higher. Over 8 eV ε₁ often grazes zero, so the plasmon can be many eV wide, and another zero could have counted. Its energy hasn't been tested against measurement.", "The remaining notes are on the crystal's structure and ground state.", "r²SCAN puts the magnetic metals Cr, Fe and Co too low in energy beside many of their compounds, so one that has been made can seem unstable, most of all where that element is among its competing phases."], "caution": "The crystal's structure or ground state is in some doubt; see the notes after the results.", "values": {"unscreened_plasma_energy_of_free_electrons_eV": 2.8, "polarisation_of_plasmon_and_onset": "along a", "lowest_plasmon_eV": 22.54, "interband_onset_eV": null, "reflectance_percent": {"450 nm": 48, "550 nm": 52, "633 nm": 51, "650 nm": 51}, "permittivity_at_633_nm": {"ε1": 5.6, "ε2": 20}, "interband_ε2": {"0.5 eV": 52, "0.75 eV": 38, "1 eV": 33, "1.25 eV": 27, "1.5 eV": 22, "2 eV": 20, "3 eV": 14, "5 eV": 8.9}, "colour_CIELAB": {"L*": 77, "a*": -3, "b*": 3, "C*": 4}, "sunlight_absorbed_by_an_opaque_piece_percent": 46, "daylight_through_a_10_nm_film_percent": 22, "width_of_hyperbolic_range_eV": null, "absorption_of_a_small_sphere_in_water_um2_per_um3": {"400 to 700 nm": 14, "700 to 1350 nm": 5.1}, "mean_interband_ε2_from_800_to_2500_nm": 33}, "structure": {"cell": {"a": 3.002, "b": 3.23, "c": 12.495}, "sites": [["Sc", "2a", 0, 0, 0], ["Co", "4j", 0.5, 0, 0.188], ["B", "4i", 0, 0, 0.4224], ["B", "4j", 0.5, 0, 0.3499]], "relaxed_in": "r²SCAN", "starting_structure": "a calculated one from the Alexandria database"}, "ground_state": {"method": "r²SCAN", "program": "dft", "energy_above_hull_meV_per_atom": 108, "magnetic_order": "antiferromagnetic"}, "notes_on_the_results": {"notes": ["The free electrons' plasma energy is 2.80 eV (3.8 along a, 2.5 along b and 1.6 along c). The plasmon is given for light polarised along a, where the crystal conducts best. That polarisation's ε₁ first rises through zero at 2.02 eV, but with an ε₂ of 17 that is too damped to count as a plasmon. The lowest zero that is sharp, or has little loss, is the plasmon at 22.54 eV.", "For light polarised along a, the ε₂ of the transitions between bands is already over 1 at 0.3 eV, the lowest energy that is looked at, so no onset is given. A clear window, in which it stays under 1 just above the plasmon, is looked for only where the plasmon lies under 5 eV.", "At 633 nm, by axis, ε is −0.14 + 17i along a, 5.7 + 22i along b and 11 + 20i along c.", "The absorption of a small sphere of it in water has no strong, clear peak between 0.5 and 5 eV, but rises to 46 μm² per μm³ by 5 eV. The sphere's plasmon needs ε₁ near −3.5 and a small ε₂.", "From 4.15 eV to 6.02 eV, ε₁ is negative for one polarisation and positive for another, and that is the widest of several such stretches. But to count as hyperbolic it has to be larger in size than ε₂ in both, and no such range is 0.05 eV wide. Within that stretch it comes nearest at 5.39 eV, where ε is 1.3 + 9.6i along a, 2.3 + 10i along b and −1.9 + 8.4i along c.", "The order of its spins splits polarisations that the structure makes alike, so its contrast between polarisations and any hyperbolic range may owe something to that order, and aren't given as values.", "The remaining notes are on the crystal's structure and ground state.", "DFT often gives a metal weak moments that the real one lacks, so this one's may not be real.", "Against the structure on which the magnetic orders were first compared, the lowest one's relaxation strains the crystal by up to 1.2%."]}, "run_times": {"this_property": ["r²SCAN single point with independent-particle optics (14 atoms, 800 k-points, 133 bands, k·p interpolation between the k-points, spin-polarised): 79 s on 16 vCPUs (AMD EPYC)."]}}